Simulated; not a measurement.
{"formula": "Ta3Al3B", "space_group": "Fd-3m", "property": "orbital make-up of the electronic states", "method": {"name": "r²SCAN, with Löwdin's projections of the states", "program": "our DFT code", "known_error": "In our tests on 61 crystals, our DFT code and VASP agreed within 0.05 eV on a centre and 1 point on a share nine times in ten, but another choice of orbitals often changes a share by 10 to 60% of itself, and typically moves a centre by 0.1 eV, or by 0.3 for an early metal's d and 0.7 for a metal's p."}, "notes": ["Our DFT code projects the states on free atoms' orbitals, made orthogonal by Löwdin's method, and our own script averages over energy, so counts and shares are approximate.", "A shell's centre is the mean energy of the middle 80% of its filled states, over all its element's atoms, and its marks are the means around their 10% and 90% points. Its count includes its share of the bonds, so a formally empty shell has one too.", "Energies are from the Fermi level, and states are counted down to −17 eV. A shell may have gaps between its marks, so its centre is a mean and needn't be a level. Weight in a distant band can pull a mark far out, and the centre too.", "Densities of states are of both spins, and are converged to about 5%, except beside narrow peaks and in dips. Those at the Fermi level are averaged over about 0.1 eV, so beside a steep edge they take in its tail.", "The rest of the states lies in shells that aren't named, such as most elements' outer s, or in no orbital, as between the atoms. Most metals' empty p shells aren't projected on, so their neighbours' counts and shares take in part of that weight.", "These states are calculated without spin–orbit coupling, which would split Ta 5d."], "values": {"filled_shells": {"Ta 5d": {"electrons_per_atom": 4.0, "centre_eV": -2.6, "lower_mark_eV": -6.1, "upper_mark_eV": -0.7}, "Al 3p": {"electrons_per_atom": 2.3, "centre_eV": -4.1, "lower_mark_eV": -8.4, "upper_mark_eV": -1.2}, "B 2p": {"electrons_per_atom": 2.6, "centre_eV": -3.4, "lower_mark_eV": -5.8, "upper_mark_eV": -1.5}}, "states_at_the_fermi_level_per_eV_per_atom": 0.29, "mean_states_per_eV_per_atom_in_ranges_from_the_fermi_level": {"−1.5 to 0 eV": 0.52, "−0.3 to 0 eV": 0.34, "0 to 0.3 eV": 0.32, "0 to 1.5 eV": 0.44}, "shares_at_the_fermi_level_percent": {"Ta 5d": 67, "Al 3p": 16, "B 2p": 5, "the rest": 11}, "states_at_the_fermi_level_per_eV_per_atom_of_its_element": {"Ta 5d": 0.46, "Al 3p": 0.11, "B 2p": 0.11}}, "structure": {"origin_choice": 2, "cell": {"a": 11.878}, "sites": [["Ta", "48f", 0.4359, 0.125, 0.125], ["Al", "16c", 0, 0, 0], ["Al", "32e", 0.2127, 0.2127, 0.2127], ["B", "16d", 0.5, 0.5, 0.5]], "relaxed_in": "r²SCAN", "starting_structure": "a calculated one from the Alexandria database"}, "ground_state": {"method": "r²SCAN", "program": "our DFT code", "energy_above_hull_meV_per_atom": 90, "magnetic_order": "none"}, "notes_on_the_results": {"notes": ["Within 1.5 eV of the Fermi level the density of states, per eV and atom and averaged over about 0.1 eV, is highest (1.15) at −1.05 eV. It stays above half of that from −1.28 to −0.88 eV. Within 1.5 eV of the Fermi level it is lowest (0.28) at +1.30 eV."]}, "run_times": {"this_property": ["Our DFT code, r²SCAN single point with density of states (28 atoms, 5×5×5 k-mesh, 10×10×10 k-mesh for the density of states): 42 s on 16 vCPUs (Intel Xeon)."]}}